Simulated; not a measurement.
{"formula": "RbTlNiCl6", "space_group": "P312", "property": "refractive index and optical absorption", "method": {"name": "r²SCAN+U+rVV10 by independent particles, moved to HSE06's gap, without excitons, local fields, phonons or spin–orbit coupling", "program": "dft", "known_error": "We have no test on magnets, and in our tests on 54 other crystals with direct gaps over 1.2 eV, it missed the refractive index measured below the gap by 3% on average."}, "notes": ["In a magnet one shift for all transitions is crude, and those within an ion's own shell, which colour many such crystals, are missing. If p, d or f levels of Tl form a band edge, spin–orbit coupling mixes them, which can brighten a weak or forbidden transition, though not one that parity forbids, and can shrink the spread between polarisations.", "The onsets share the error of HSE06's gap. In our tests on 44 magnetic insulators of 3d metals, HSE06 missed the measured gap, mostly an edge of absorption, by 0.7 eV on average, and was usually too wide.", "The remaining notes are on the crystal's structure and ground state.", "In our tests on five chlorides and bromides, the gap in r²SCAN with a U was up to 1.5 eV too narrow.", "r²SCAN+U+rVV10 can choose the wrong magnetic order, or give one to a crystal that really has none."], "caution": "The crystal's structure or ground state is in some doubt; see the notes after the results.", "structure": {"cell": {"a": 6.475, "c": 7.246}, "sites": [["Rb", "1a", 0, 0, 0], ["Tl", "1d", "1/3", "2/3", 0.5], ["Ni", "1f", "2/3", "1/3", 0.5], ["Cl", "6l", 0.3767, 0.0218, 0.3031]], "relaxed_in": "r²SCAN+U+rVV10 (U = 2.4 eV on Ni)", "starting_structure": "a calculated one from the Alexandria database"}, "values": {"refractive_index_at_long_wavelengths": 1.79, "electronic_permittivity": 3.21, "refractive_index_at_589_nm": 1.84, "refractive_index_at_589_nm_by_polarisation": {"across c": 1.86, "along c": 1.8}, "birefringence_at_long_wavelengths": 0.048, "birefringence_at_589_nm": 0.06, "abbe_number": 21, "onset_of_direct_absorption_at_1_per_μm_eV": 3.8, "onset_above_band_gap_eV": 0.31, "onset_of_direct_absorption_at_10_per_μm_eV": 4.07, "direct_absorption_at_589_nm_per_μm": 0, "efficiency_of_an_ideal_solar_cell_0.5_μm_thick_by_direct_absorption_percent": 0.4}, "ground_state": {"method": "r²SCAN+U+rVV10", "program": "dft", "energy_above_hull_meV_per_atom": 27, "magnetic_order": "ferromagnetic", "kind_of_order_is_decided_in_this_method": false}, "notes_on_the_results": {"notes": ["Every transition is moved up by 0.81 eV, which makes the least direct gap 3.52 eV, as in HSE06. The band gap in HSE06 is 3.49 eV, and without phonons nothing is absorbed between the two.", "The transition across r²SCAN+U+rVV10's least direct gap, at Γ, is forbidden or nearly so: its Kane energy 2|p|²/m is under 0.01 eV. The first transition at that point whose mean Kane energy is 1 eV or more lies 0.42 eV higher.", "Some polarisation reaches 1 per μm at 3.78 eV, and at 3.91 eV all of them do, a spread of 0.13 eV. By axis, it is first reached at 3.78 eV across c and 3.91 eV along c.", "Up to 11 eV, the mean ε₂, smoothed by 0.1 eV, has 6 peaks, of which the lowest in energy and the most prominent are 1.6 at 4.3 eV, 3.1 at 5.4 eV, 2.6 at 6.6 eV and 4.0 at 9.0 eV.", "The remaining notes are on the crystal's structure and ground state.", "The magnetic order is undecided, since the lowest states are too close to rank with confidence.", "The gap depends on the order: in r²SCAN+U+rVV10 and on the same k-points, another state, with opposed spins and no net moment, has a gap that is 0.06 eV wider."]}, "run_times": {"this_property": ["HSE06 single point with band energies (9 atoms, 48 k-points, bands at 6 k-points, spin-polarised): 61 s on 16 vCPUs (Intel Xeon).", "r²SCAN+U+rVV10 single point with independent-particle optics (9 atoms, 180 k-points, 94 bands, k·p interpolation between the k-points, spin-polarised): 3.9 min on 4 vCPUs (Intel Xeon).", "r²SCAN+U+rVV10 single point with independent-particle optics (9 atoms, 180 k-points, 1 k-point for the optics, 26 empty bands, spin-polarised): 34 s on 16 vCPUs (Intel Xeon).", "Together these used 41 vCPU-minutes."]}}